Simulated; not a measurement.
{"formula": "La4Ir2Ge", "space_group": "I-42d", "property": "plasma frequency and Fermi velocity", "method": {"name": "r²SCAN", "program": "The DFT code and BoltzTraP2 26.3.1", "known_error": "In our tests on 28 metals, its plasma frequencies missed the measured ones by 13% in the median and were mostly too high, most of all in the magnets Fe and FeSn, at 1.7 and 2.6 times the measured."}, "notes": ["BoltzTraP2 interpolated the bands from 351 irreducible k-points. The sums over the Fermi surface are at 300 K, without spin–orbit coupling. The plasma frequency is Drude's, unscreened. All electrons are taken to have one mean free path λ, which isn't calculated. Correlations that make electrons heavier are left out."], "values": {"plasma_frequency_eV": 1.47, "rms_fermi_velocity_1e5_m_per_s": 1.71, "resistivity_times_mean_free_path_1e-16_ohm_m2": 42.2, "lowest_plasma_frequency_eV": 1.28, "highest_plasma_frequency_eV": 1.55, "resistivity_times_mean_free_path_along_best_axis_1e-16_ohm_m2": 37.7, "resistivity_times_mean_free_path_along_worst_axis_1e-16_ohm_m2": 55.7}, "structure": {"cell": {"a": 9.262, "c": 8.891}, "sites": [["La", "16e", 0.0566, 0.1854, 0.323], ["Ir", "8d", 0.3836, 0.25, 0.125], ["Ge", "4a", 0, 0, 0]], "relaxed_in": "r²SCAN", "starting_structure": "a calculated one from the Alexandria database"}, "ground_state": {"method": "r²SCAN", "program": "dft", "energy_above_hull_meV_per_atom": 66, "magnetic_order": "none"}, "notes_on_the_results": {"notes": ["The plasma frequency is 1.55 eV in the ab plane and 1.28 along c, with a root mean square of 1.47. On their own k-mesh, these sums have 0.76 states per eV and atom at the Fermi level.", "The resistivity times λ is 37.7 × 10⁻¹⁶ Ω m² in the ab plane and 55.7 along c, with a harmonic mean of 42.2."]}, "run_times": {"this_property": ["r²SCAN single point with band energies, 7 runs (14 atoms, 5×5×5 k-mesh): from 15 s (bands at 60 k-points) to 88 s (bands at 351 k-points) on 16 vCPUs, summing to 6.2 min.", "BoltzTraP2, band interpolation and Boltzmann transport, 4 runs (14 atoms): from 3 s (9 bands, 60 irreducible k-points) to 6 s (9 bands, 351 irreducible k-points) on 4 vCPUs (AMD EPYC), summing to 17 s.", "Together these used 1.7 vCPU-hours."]}}